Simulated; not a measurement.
{"formula": "CaSO4", "space_group": "Cmcm", "property": "point defect", "of": {"defect": "La on Ca's site"}, "method": {"name": "HSE06 supercell at one k-point, with the atoms held where r²SCAN left them after a search in PBEsol, and corrected for its size", "program": "VASP 6.6.1, with our DFT code for the band gap and the permittivities, and pydefect 0.10.1 for the correction", "known_error": "Twenty donors' levels were 0.13 eV from measured ones on average, but the eight deeper than 0.1 eV were 0.3 off and the worst 1.2."}, "notes": ["Charges from +1 to −3 were calculated, in a supercell of 72 atoms whose images lie 9.9 Å apart. There, at one mean-value k-point, away from Γ, VASP relaxed 18 defect structures with PBEsol, and then, with r²SCAN, the best at each charge that the defect held. A relaxation stops, often at its first step in the second functional, once it is predicted to gain under 4 meV more in the first or 8 meV in the second, and that gain is counted. One that runs out of steps may have up to 50 meV left. The size correction (after Kumagai and Oba) uses a static permittivity of 5.8 to 7.3 by axis.", "This La has its usual valence at a charge of +1, so at −1 and −3 the last electrons may be trapped on the host's atoms beside it. Only the nearest neighbours are listed, so longer bonds may be left out.", "The remaining notes are on the crystal's structure and ground state.", "The gap in r²SCAN is typically 20 to 30% too narrow, by our tests."], "caution": "Some of these results are doubtful; see the notes after them.", "structure": {"cell": {"a": 7.005, "b": 6.203, "c": 7.011}, "sites": [["Ca", "4c", 0, 0.1495, 0.25], ["S", "4c", 0, 0.6531, 0.25], ["O", "8f", 0, 0.2036, 0.5813], ["O", "8g", 0.1702, 0.512, 0.25]], "relaxed_in": "r²SCAN", "starting_structure": "a measured one from the Crystallography Open Database"}, "values": {"host_band_gap_eV": 8.09, "stable_charges": [1, -1, -3], "transition_levels": [{"charges": "+1/-1", "above_valence_band_eV": 5.39, "below_conduction_band_eV": 2.7}, {"charges": "-1/-3", "above_valence_band_eV": 6.22, "below_conduction_band_eV": 1.88}]}, "ground_state": {"method": "r²SCAN", "program": "our DFT code", "energy_above_hull_meV_per_atom": 0, "magnetic_order": "none"}, "notes_on_the_results": {"notes": ["VASP then ran HSE06 on five of the defect's structures and on the perfect cell, with the atoms held. Those are the states that were stable in r²SCAN or might become so, and the hybrid hasn't tested any other charge. The valence-band top is the perfect cell's highest level, moved by r²SCAN's step from its k-point to the true top, and the gap of 8.1 eV is HSE06's by our DFT code.", "As the Fermi level rises through the gap, the defect's charge goes from +1 to −1, then −3. (+1/−1) lies 5.39 eV above the valence-band top and 2.70 eV below the conduction-band bottom. It takes more than one electron at once (negative U), and there the charge 0 lies 1.32 eV higher. (−1/−3) lies 6.22 eV above the valence-band top and 1.88 eV below the conduction-band bottom. It takes more than one electron at once (negative U), and there the charge −2 lies 1.40 eV higher.", "Counting from the valence-band top, the study from r²SCAN's energies, in the same gap, has (+1/−1) at 5.21 eV; (−1/−3) at 6.00 eV.", "At a charge of +1, it has 8 O at 2.39 to 2.56 Å, where Ca had 8 O at 2.35 to 2.55 Å. At a charge of −1, it has 7 O at 2.11 to 2.64 Å, where Ca had 8 O at 2.35 to 2.55 Å (of which 1 O is now 2.82 Å away), and lies 0.3 Å off the site, and one O atom has moved 1.1 Å off its site. At a charge of −3, it has 3 O at 2.14 to 2.74 Å, where Ca had 8 O at 2.35 to 2.55 Å (of which 5 O are now 2.70 to 2.84 Å away), and lies 0.4 Å off the site, and 2 O atoms have moved 1.3 Å off their sites.", "At a charge of −3, HSE06 leaves a force of 1.1 eV/Å, net of any in the perfect cell, on an atom, so that state might gain up to some tenths of an eV by relaxing.", "At a charge of −3 at least one starting structure didn't settle, or rearranged the whole cell, and is left out. Where La has a partly filled d or f shell, its levels are less sure, since its structures and spins are r²SCAN's, and a hybrid too can misplace such a shell.", "HSE06 often makes so wide a gap too narrow, by a few tenths of an eV or, in the widest, by over 2 eV, so levels may lie further from one edge or both than is given, and one just inside the true gap may be missed."]}, "run_times": {"this_property": ["Our DFT code, r²SCAN single point (12 atoms, 72 k-points): 7 s on 4 vCPUs (AMD EPYC).", "Our DFT code, HSE06 single point (12 atoms, 32 k-points): 12 s on 16 vCPUs (AMD EPYC).", "Our DFT code, r²SCAN single point with band energies (12 atoms, 108 k-points, bands at 4 k-points): 8 s on 4 vCPUs (AMD EPYC).", "Our DFT code, r²SCAN DFPT Γ-point phonons, permittivity and Born charges with their ground state (12 atoms, 72 k-points, further k-points of its own for the field's response): 16 s on 16 vCPUs (AMD EPYC).", "pydefect, finite-size charge corrections, 23 runs: 2 to 3 s each on 4 vCPUs, summing to 56 s.", "Its runs, timed or not, include those on the perfect crystal, and the semilocal search for the defect's structures."]}}